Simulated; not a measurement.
{"formula": "ScNb2Mn3", "space_group": "P4/mmm", "property": "magnetic moments under pressure", "method": {"name": "r²SCAN, from cells of slightly less and more volume with the shape and atoms relaxed, at 0 K", "program": "dft", "known_error": "In our tests of r²SCAN on three strongly magnetic metals, the net moment's fall with pressure was within 12% of the measured one in two of them, but three times too small in YFe₂, and in 29 crystals whose d ln m/d ln V was 1 or more, another meta-GGA found no magnetic order in half, and typically differed by a factor of two in the rest."}, "notes": ["r²SCAN can give V, Cr or Mn moments that are too large, or that the real metal lacks, and may then make it far too soft. In one test, on ten metals in which a third or more of the atoms were of those elements and had at least 1 μB, three bulk moduli were 24 to 43% below the measured ones, and the rest within 18%.", "The remaining notes are on the crystal's structure and ground state.", "r²SCAN can give a metal moments that are too large, or that the real one lacks, and can choose the wrong order.", "r²SCAN's large moments on Mn made several metals' volumes over 5% too large in our tests."], "values": {"log_moment_slope_with_log_volume": 1.21, "hydrostatic_bulk_modulus_GPa": 84.4}, "structure": {"cell": {"a": 3.276, "c": 9.63}, "sites": [["Sc", "1a", 0, 0, 0], ["Nb", "2g", 0, 0, 0.3359], ["Mn", "1d", 0.5, 0.5, 0.5], ["Mn", "2h", 0.5, 0.5, 0.2047]], "relaxed_in": "r²SCAN", "starting_structure": "a calculated one from the Alexandria database"}, "ground_state": {"method": "r²SCAN", "program": "dft", "energy_above_hull_meV_per_atom": 124, "magnetic_order": "ferrimagnetic"}, "notes_on_the_results": {"notes": ["With 2% less and more volume (steps of 0.02 in ln V), and the shape and atoms relaxed, in the same magnetic order, the pressure changes by +1.69 and −1.68 GPa, which is a bulk modulus of 84.4 GPa. Each 1% of volume changes a by 0.41% and c by 0.18%.", "The integral of the spin density's size, which is 2.26 μB per atom, changes by −2.46% when squeezed and by +2.38% when stretched, so d ln m/d ln V is 1.21. The net moment changes by −0.158 and +0.107 μB per formula unit."]}, "run_times": {"this_property": ["r²SCAN relaxation in a fixed cell, 7 runs (6 atoms, 864 k-points, spin-polarised): from 11 s (1 step) to 41 s (3 steps) on 16 vCPUs, summing to 2.7 min."]}}